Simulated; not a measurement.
{"property": "adsorption energy", "adsorbate": "BF3", "adsorbate_name": "boron trifluoride", "adsorbate_formula": "BF3", "surface": "bare α-Al₂O₃(0001)", "series": ["Adsorption of compounds of B on bare α-Al₂O₃(0001), changing the ligands", "Adsorption of the compounds MF3 on bare α-Al₂O₃(0001), changing the central atom M", "Adsorption of BF3 on bare oxides, changing the oxide", "Adsorption of BF3 on α-Al₂O₃(0001), changing how the surface is ended"], "definition": "The energy of the slab with one adsorbate, less those of the relaxed clean slab and the free adsorbate, so that a negative one means binding. It has no zero-point, thermal or spin–orbit term.", "method": "Plane-wave PAW DFT, with a dipole correction and Gaussian smearing of 0.01 eV, extrapolated to none. r²SCAN+rVV10 relaxed the slabs at a cutoff of 570 eV with the Γ point. rev-vdW-DF2, RPBE-D3, HSE06-D3 and ωB97M-V are self-consistent single points on those structures, at 510 eV (570 for ωB97M-V). D3 is the dftd3 library's, with zero damping for RPBE and Becke–Johnson damping for HSE06. The free adsorbate is in a box, at Γ. The DFT code's cutoffs are the middle of a smooth edge, and its single points have its search for lower electronic states. The slab's runs have no spin, and that with the adsorbate was tested for a magnetic state.", "slab": "The slab was cut from the bulk crystal, with 4 Al–O₃–Al layers, of which the lowest is held. Its back is bare and relaxed. Its cell has 56 Al and 84 O, and one adsorbate on one side, which is 0.73 per nm².", "search": "The learned potential PET-MAD with D3 and another learned potential proposed poses from 208 starts and 48 further moves. DFT took a few steps in 6 trials, and went on to relax 1. The search was for the whole molecule, and didn't look for its reactions, whose products may lie much lower. Starts were put in contact, so a barrier may lie between the gas and a structure here.", "known_errors": "Against 25 measured energies of small molecules on bare MgO, TiO₂ and ZnO, r²SCAN+rVV10 passed our check. It missed them by 0.12 eV on average (20% of their mean), always binding too strongly, and changes between like cases by 0.08 eV (23%). The other methods' errors in the energies were 9% in rev-vdW-DF2, 17% in RPBE-D3, 24% in HSE06-D3 and 19% in ωB97M-V. None of those adsorbates had B or F, so this case counts as unchecked. In 76 adsorptions of molecules on silicon and, less often, its oxide and nitride, mostly weak ones, the mean differences from our values corrected to CCSD(T) were 8% (0.05 eV) for r²SCAN+rVV10, 10% for rev-vdW-DF2, 12% for ωB97M-V, 15% for RPBE-D3 and 17% for HSE06-D3. In 70 random cases, two searches that were at least as thorough as this one differed by over 0.05 eV in five (by up to 1.2 eV, or about 50%), and in a sixth only one of them found a minimum with the molecule whole. So a lower structure is missed in a few per cent or more. In 25 cases, 1.3 to 2 times the area moved the energy by 0.02 eV on average (1%), and 0.19 at most. In 27 cases on nine crystalline faces, a slab half as thick again moved it by 0.01 eV on average (1%) and 0.08 at most, but on rutile TiO₂(110) the thickness moved it by up to 0.3 eV (12%).", "doubts": ["Some of these results are doubtful; see the notes after them."], "adsorption_energy_eV": {"r²SCAN+rVV10": -1.79, "rev-vdW-DF2": -1.55, "RPBE-D3": -1.36, "HSE06-D3": -1.63, "ωB97M-V": -1.74}, "agreement": "The 5 functionals agree on the sign. They span 0.43 eV, or 24% of r²SCAN+rVV10's value.", "in_r²SCAN+rVV10": {"geometry": {"about": "A bond here is a distance within 0.4 Å of the sum of two covalent radii, or 0.3 Å with H.", "binding": "1 of its F is bonded to 1 Al of the surface; its B is bonded to 1 O of the surface.", "bonds_to_the_surface": {"adsorbate F (which had bonds to 1 B) to surface Al (which had bonds to 3 O)": {"ang": [1.76], "bond_index_ICOBI": [0.4]}, "adsorbate B (which had bonds to 3 F) to surface O (which had bonds to 3 Al)": {"ang": [1.49], "bond_index_ICOBI": [0.77]}}, "height_of_its_lowest_B_over_the_outermost_Al_and_O_ang": 1.67, "its_most_changed_bonds_free_and_adsorbed_ang": {"B–F": [[1.311, 1.633], [1.311, 1.344], [1.311, 1.34]]}, "angles_free_and_adsorbed_deg": {"at its bonded B": [[120.0, 120.0, 120.0], [104.0, 105.4, 114.6]]}, "largest_move_in_the_slab_but_for_H_ang": {"Al": 0.41}, "shortest_distance_to_its_periodic_images_ang": 10.22}, "parts_of_the_energy_eV": {"straining_the_slab": 1.02, "straining_the_adsorbate": 2.85, "joining_the_two_in_those_shapes": -5.66}, "rVV10's_term_within_the_whole_eV": -0.22, "bader_charges_e": {"net_on_the_adsorbate's_atoms": -0.09, "at_its_closest_bonds_before_and_after": {"adsorbate F (which had bonds to 1 B)": [-0.84, -0.86], "surface Al (which had bonds to 3 O)": [2.55, 2.59], "adsorbate B (which had bonds to 3 F)": [2.51, 2.49], "surface O (which had bonds to 3 Al)": [-1.71, -1.71]}}, "dipole_of_the_free_adsorbate_debye": 0.0, "shift_of_the_vacuum_level_on_adsorption_eV": 0.47, "vibrations": {"about": "Harmonic and unscaled. The slab is fixed but for atoms bonded to the adsorbate (unless 6.5 or more times as heavy as their partner), so some modes are partly the slab's. The zero-point change is with all of it fixed. The adsorbed list has only modes with over 12% of their kinetic energy on the adsorbate. Modes against the surface are rough, and those under 100 cm⁻¹ aren't listed.", "free_per_cm": [1465, 1461, 886, 684, 477, 476], "adsorbed_per_cm": [1303, 1134, 816, 734, 719, 596, 554, 469, 438, 373, 359, 245, 218, 193, 135, 116], "change_of_zero_point_energy_on_adsorption_eV": 0.03}, "structure": {"about": "In Å, from the slab's nearest atom, with z along the outward normal.", "cell_ang": [[12.576, 0.0, 0.0], [-6.288, 10.891, 0.0], [0.0, 0.0, 24.0]], "adsorbate": ["B 0.03 0.29 1.46", "F -1.14 0.67 2.00", "F 0.24 -1.26 1.93", "F 1.10 0.92 1.96"], "nearest_atoms_of_the_slab": ["O 0.00 0.00 0.00", "Al 0.32 -1.78 0.26", "O 0.97 2.44 -0.31", "O -1.87 1.98 -0.29", "O 2.59 0.43 -0.30", "O 1.86 -2.22 -0.30", "O -0.98 -2.71 -0.28", "O -2.61 -0.66 -0.26", "Al -1.50 0.44 -1.12", "Al -0.59 3.07 -0.13", "Al 1.27 1.00 -1.49", "Al 3.89 1.48 -0.07", "Al -4.18 -0.07 -0.07"]}}, "orbital_levels_from_the_vacuum_eV": {"about": "A thin slab's edges differ from a thick crystal's, and may be those of either face. An empty level within 1.2 eV of the vacuum is left out.", "r²SCAN+rVV10": {"clean_slab_over_the_whole_zone": {"highest_filled": -6.63, "lowest_empty": -1.29}, "free_adsorbate": {"highest_filled": -10.54}, "with_the_adsorbate_on_the_mesh": {"highest_filled": -7.11, "lowest_empty": -1.72, "shares_of_those_on_the_adsorbate": [0.0, 0.03]}}, "HSE06": {"clean_slab_over_the_whole_zone": {"highest_filled": -7.37}, "free_adsorbate": {"highest_filled": -11.84}, "with_the_adsorbate_on_the_mesh": {"highest_filled": -7.86, "lowest_empty": -1.64, "shares_of_those_on_the_adsorbate": [0.0, 0.02]}}}, "notes_on_the_results": {"doubts": ["It counts as whole, but has 1 B–F bond stretched by over 18%, and so has gone part of the way to a reaction."]}, "runs_below": "They are those on the slab with its adsorbate, and any that ran out of memory. The references' had like inputs, and are left out with their warnings. The first steps were stopped after six on purpose, which the DFT code can call a failure.", "run_times": ["relaxations with a learned potential, and not DFT (144 atoms): 33 s on one shared H100.", "search for poses with the learned potential PET-MAD-S 1.6.0 and D3 (144 atoms): 1,958 s on 16 vCPUs (AMD EPYC).", "r²SCAN+rVV10 first steps from several poses in the DFT code, 2 runs (144 atoms): 189 to 365 s each on 8 vCPUs (AMD EPYC).", "r²SCAN+rVV10 forces at displaced structures, for vibrations, in the DFT code (144 atoms): 1,273 s on 8 vCPUs (AMD EPYC).", "r²SCAN+rVV10 single point (144 atoms): 182 s on 8 vCPUs (AMD EPYC).", "rev-vdW-DF2 and RPBE single points (144 atoms): 45 s on 8 vCPUs (AMD EPYC).", "HSE06 single point (144 atoms): 12 s on one H200.", "ωB97M-V single point (144 atoms): 18 s on one H200."]}